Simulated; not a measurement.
{"formula": "CsLiCdP2O7", "space_group": "Pmc2_1", "property": "surface energy and band edges", "of": {"face": "(1 0 2)", "terminations": ["half a plane of Cs, with O at 0.44 Å beneath it as cut", "half a plane of Cs, with O at 0.57 Å beneath it as cut"]}, "method": {"name": "r²SCAN on a slab", "program": "dft"}, "notes": ["The cut leaves half of one plane on each side, and a face that ends in a whole plane can have very different values.", "The slab's two sides differ, so its energy and stress are their means, and any pair of numbers is in the order of the terminations.", "The slab is bare and stoichiometric. A learned potential (PET-OMat) chose its cut.", "The remaining notes are on the crystal's structure and ground state.", "The gap in r²SCAN is typically 20 to 30% too narrow, by our tests."], "caution": "Some of these results are doubtful; see the notes after them.", "structure": {"cell": {"a": 12.69, "b": 5.341, "c": 10.612}, "sites": [["Cs", "2a", 0, 0.0204, 0], ["Cs", "2b", 0.5, 0.4758, 0.2561], ["Li", "4c", 0.25, 0.479, 0.0134], ["Cd", "4c", 0.249, 0.0845, 0.7238], ["P", "4c", 0.1178, 0.4683, 0.2558], ["P", "4c", 0.3817, 0.0122, 0.498], ["O", "2a", 0, 0.4534, 0.8007], ["O", "2b", 0.5, 0.0637, 0.0414], ["O", "4c", 0.1202, 0.1848, 0.2571], ["O", "4c", 0.1379, 0.4106, 0.6278], ["O", "4c", 0.1894, 0.4064, 0.8527], ["O", "4c", 0.3123, 0.1735, 0.0694], ["O", "4c", 0.3594, 0.2746, 0.5469], ["O", "4c", 0.379, 0.0144, 0.8558]], "relaxed_in": "r²SCAN", "starting_structure": "a calculated one from the Materials Cloud three-dimensional crystals database, as copied in the data set Massive Atomic Diversity", "slab": {"atoms": 240, "thickness_A": 24.5, "surface_cell": {"a": 5.34, "b": 27.51, "gamma": 90.0}}}, "values": {"mean_surface_energy_J_per_m2": null, "ionisation_energy_eV": null, "electron_affinity_eV": null}, "ground_state": {"method": "r²SCAN", "program": "dft", "energy_above_hull_meV_per_atom": 0, "magnetic_order": "none"}, "notes_on_the_results": {"notes": ["As cut, the slab has an electric field inside, from a polar cut or from charge that passes between its sides, and it wasn't relaxed. Another termination of this face needn't have one. Such a field tilts a slab's levels, and makes its energy depend on its thickness. So its figures are unreliable, and none is given as a value.", "The cut breaks 16.3 Cs–O (3.13 to 3.72 Å), 4.1 Cd–O (2.20 to 2.55 Å) and 2.7 Li–O (1.91 to 1.96 Å) bonds per nm², for the two new faces together."], "on_the_method": {"known_error": "None applies, since it gives no value."}}, "run_times": {"this_property": ["The learned potential PET-OMat, first guess at the structure, which DFT may not use (48 atoms): 17 s on 4 vCPUs (AMD EPYC).", "The learned potential PET-OMat, screening and relaxations of candidate slabs, 8 runs: from 11 s (at most 128 atoms) to 24 min (at most 200 atoms, 9 faces) on 16 vCPUs, summing to 63 min.", "r²SCAN relaxation in a fixed cell, 8 runs (cell with vacuum): from 95 s (144 atoms, 2 k-points, 10 steps) to 7.9 min (240 atoms, 4 k-points, 10 steps) on 16 vCPUs, summing to 27 min.", "r²SCAN single point, 26 runs: from 20 s (48 atoms, 24 k-points) to 16 min (240 atoms, 22 k-points, cell with vacuum) on 16 vCPUs, summing to 75 min.", "r²SCAN single point, 3 runs (48 atoms, 20 k-points): 37 to 67 s each on 4 vCPUs, summing to 2.4 min.", "r²SCAN single point with band energies, 4 runs (240 atoms, 4 k-points, bands at 12 k-points, cell with vacuum): 5.7 to 8.1 min each on 16 vCPUs (AMD EPYC), summing to 28 min.", "r²SCAN single point with band energies, 2 runs (48 atoms, bands at 1 k-point): 23 s (8 k-points) and 31 s (12 k-points) on 4 vCPUs (AMD EPYC).", "HSE06 single point with band energies (48 atoms, 8 k-points, bands at 1 k-point): 31 s on 32 vCPUs (AMD EPYC).", "HSE06 single point, 4 runs (144 atoms, 2 k-points, cell with vacuum): 2.9 to 5.2 min each on 16 vCPUs, summing to 17 min.", "Together these used 57 vCPU-hours.", "These runs were for 9 cuts of its faces together."]}}